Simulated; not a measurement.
{"formula": "Sc6NiTe2", "space_group": "P-62m", "property": "Bader charges", "method": {"name": "r²SCAN, with Bader's analysis of the density", "program": "our DFT code", "known_error": "In our tests on over 100 crystals, our DFT code's and VASP's mean charges of an element differed by 0.01 e in the median, and by about 0.3 e at most, in perchlorates, where our DFT code's match a calculation with all the electrons."}, "notes": ["A Bader charge is not an oxidation state: in a salt it's usually smaller, and in an alloy it also counts how the atoms share the space.", "Our own script averages the atoms' charges, and gives any maximum of the density on a bond between two like atoms of a non-metal or metalloid to those atoms.", "Electrons between the atoms, as in an electride, count as an atom's unless the density has a maximum there.", "The values leave out spin–orbit coupling."], "caution": "The crystal's structure or ground state is in some doubt; see the notes after the results.", "values": {"mean_charges_e": {"Sc": 1.18, "Ni": -3.23, "Te": -1.91}, "mean_basin_volumes_Å3": {"Sc": 14.6, "Ni": 33.6, "Te": 36.9}}, "structure": {"cell": {"a": 7.749, "c": 3.747}, "sites": [["Sc", "3f", 0.3918, 0, 0], ["Sc", "3g", 0.7632, 0, 0.5], ["Ni", "1a", 0, 0, 0], ["Te", "2d", "1/3", "2/3", 0.5]], "relaxed_in": "r²SCAN", "starting_structure": "a calculated one from the Materials Project"}, "ground_state": {"method": "r²SCAN", "program": "our DFT code", "energy_above_hull_meV_per_atom": 0, "magnetic_order": "ferromagnetic", "kind_of_order_is_decided_in_this_method": false}, "notes_on_the_results": {"notes": ["The remaining notes are on the crystal's structure and ground state.", "The magnetic order is undecided, since the lowest states are too close to rank with confidence. DFT often gives a metal weak moments that the real one lacks, so this one's may not be real."]}, "run_times": {"this_property": ["Our DFT code, r²SCAN single point with Bader charges (9 atoms, 637 k-points, spin-polarised): 2.5 min on 4 vCPUs (AMD EPYC)."]}}